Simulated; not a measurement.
{"formula": "BaSrCe2O6", "space_group": "P2_1/m", "property": "Bader charges", "method": {"name": "r²SCAN, with Bader's analysis of the density", "program": "our DFT code", "known_error": "In our tests on over 100 crystals, our DFT code's and VASP's mean charges of an element differed by 0.01 e in the median, and by about 0.3 e at most, in perchlorates, where our DFT code's match a calculation with all the electrons."}, "notes": ["A Bader charge is not an oxidation state: in a salt it's usually smaller, and in an alloy it also counts how the atoms share the space.", "Our own script averages the atoms' charges, and gives any maximum of the density on a bond between two like atoms of a non-metal or metalloid to those atoms.", "The remaining notes are on the crystal's structure and ground state.", "The gap in r²SCAN is typically 20 to 30% too narrow, by our tests."], "caution": "The crystal's structure or ground state is in some doubt; see the notes after the results.", "values": {"mean_charges_e": {"Ba": 1.56, "Sr": 1.62, "Ce": 2.32, "O": -1.3}, "mean_basin_volumes_Å3": {"Ba": 23.5, "Sr": 17.9, "Ce": 15.6, "O": 15.5}}, "structure": {"cell": {"a": 6.132, "b": 8.716, "c": 6.204, "beta": 89.9}, "sites": [["Ba", "2e", 0.0078, 0.25, 0.534], ["Sr", "2e", 0.4895, 0.25, 0.0392], ["Ce", "2a", 0, 0, 0], ["Ce", "2d", 0.5, 0, 0.5], ["O", "2e", 0.5803, 0.25, 0.4513], ["O", "2e", 0.8986, 0.25, 0.9853], ["O", "4f", 0.2101, 0.0426, 0.29], ["O", "4f", 0.2946, 0.0555, 0.7952]], "relaxed_in": "r²SCAN", "starting_structure": "a calculated one from the Materials Project"}, "ground_state": {"method": "r²SCAN", "program": "our DFT code", "energy_above_hull_meV_per_atom": 21, "magnetic_order": "none"}, "notes_on_the_results": {"notes": ["The remaining notes are on the crystal's structure and ground state.", "Learned potentials relaxed some other structures of this formula and put them higher, and DFT didn't calculate them, so one may still be lower."]}, "run_times": {"this_property": ["Our DFT code, r²SCAN single point with Bader charges (20 atoms, 108 k-points): 38 s on 16 vCPUs (Intel Xeon)."]}}